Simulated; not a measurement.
{"formula": "ZnGaAlF6", "space_group": "P312", "property": "infrared spectrum", "method": {"name": "r²SCAN, from the harmonic vibrations at Γ and the Born charges", "program": "dft", "known_error": "In our tests of r²SCAN on 200 measured infrared and Raman lines of 41 crystals, half of the frequencies were within 1.6% and nine in ten within 7%, soft ones worst, but no intensity was compared with a measurement."}, "notes": ["By symmetry, the optical modes are 3A1, seen in Raman spectra alone; 5A2, seen in infrared spectra alone; and 8E, seen in both Raman and infrared spectra.", "Only a few kinds of bond are examined in naming a mode's motion, so it may also stretch others.", "The lines are at their harmonic, transverse frequencies. Stability away from Γ wasn't calculated. Intensities are areas, averaged over directions and for a mole of the formula as it's written. A relative one has the largest as 100, and is null where symmetry forbids the line. Brackets give the direction of the field that is absorbed. Only the main shares of the kinetic energy are given.", "The remaining notes are on the crystal's structure and ground state.", "The gap of a halide in r²SCAN is typically 25 to 35% too narrow, by our tests."], "values": {"infrared_active_lines": 13, "strongest_line_cm-1": 566, "its_intensity_km_per_mol": 817, "total_intensity_km_per_mol": 2680, "highest_polar_longitudinal_frequency_cm-1": 645, "lines": [{"frequency_cm-1": 53, "symmetry": "A2 (∥ c)", "relative_intensity": 23, "raman_active": false, "kinetic_energy": "Ga 70%, F 26%"}, {"frequency_cm-1": 63, "symmetry": "E (⊥ c)", "relative_intensity": 14, "raman_active": true, "kinetic_energy": "Ga 74%, F 16%"}, {"frequency_cm-1": 117, "symmetry": "A2 (∥ c)", "relative_intensity": 0, "raman_active": false, "kinetic_energy": "F 50%, Zn 41%"}, {"frequency_cm-1": 131, "symmetry": "E (⊥ c)", "relative_intensity": 0, "raman_active": true, "kinetic_energy": "F 97%"}, {"frequency_cm-1": 181, "symmetry": "A2 (∥ c)", "relative_intensity": 6, "raman_active": false, "kinetic_energy": "F 63%, Zn 26%"}, {"frequency_cm-1": 217, "symmetry": "A1", "relative_intensity": null, "raman_active": true, "kinetic_energy": "F 100%"}, {"frequency_cm-1": 222, "symmetry": "E (⊥ c)", "relative_intensity": 15, "raman_active": true, "kinetic_energy": "F 79%, Zn 21%"}, {"frequency_cm-1": 254, "symmetry": "E (⊥ c)", "relative_intensity": 33, "raman_active": true, "kinetic_energy": "F 65%, Zn 33%"}, {"frequency_cm-1": 340, "symmetry": "E (⊥ c)", "relative_intensity": 2, "raman_active": true, "kinetic_energy": "F 85%"}, {"frequency_cm-1": 363, "symmetry": "E (⊥ c)", "relative_intensity": 0, "raman_active": true, "kinetic_energy": "F 94%"}, {"frequency_cm-1": 405, "symmetry": "A2 (∥ c)", "relative_intensity": 14, "raman_active": false, "kinetic_energy": "F 84%"}, {"frequency_cm-1": 423, "symmetry": "E (⊥ c)", "relative_intensity": 56, "raman_active": true, "kinetic_energy": "F 80%, Al 18%"}, {"frequency_cm-1": 452, "symmetry": "A1", "relative_intensity": null, "raman_active": true, "kinetic_energy": "F 100%"}, {"frequency_cm-1": 527, "symmetry": "A1", "relative_intensity": null, "raman_active": true, "kinetic_energy": "F 100%", "motion": "stretches Al–F"}, {"frequency_cm-1": 558, "symmetry": "A2 (∥ c)", "relative_intensity": 65, "raman_active": false, "kinetic_energy": "Al 62%, F 36%", "motion": "stretches Al–F"}, {"frequency_cm-1": 566, "symmetry": "E (⊥ c)", "relative_intensity": 100, "raman_active": true, "kinetic_energy": "Al 58%, F 41%", "motion": "stretches Al–F"}]}, "structure": {"cell": {"a": 5.162, "c": 5.583}, "sites": [["Zn", "1a", 0, 0, 0], ["Ga", "1d", "1/3", "2/3", 0.5], ["Al", "1e", "2/3", "1/3", 0], ["F", "6l", 0.3644, 0.0572, 0.8156]], "relaxed_in": "r²SCAN", "starting_structure": "a calculated one from the Alexandria database"}, "ground_state": {"method": "r²SCAN", "program": "dft", "energy_above_hull_meV_per_atom": 118, "magnetic_order": "none"}, "notes_on_the_results": {"notes": ["The Born charges, as means over directions and each element's atoms, are 2.25 for Zn, 1.74 for Ga, 2.95 for Al and −1.16 for F. A line's dipole needn't follow from the mean Born charges, since their principal values run from 1.50 to 2.22 for Ga and from −1.62 to −0.68 for F."]}, "run_times": {"this_property": ["r²SCAN DFPT Γ-point phonons, permittivity and Born charges with their ground state (9 atoms, 81 k-points, further k-points of its own for the field's response): 32 s on 16 vCPUs (Intel Xeon)."]}}